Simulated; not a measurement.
{"formula": "NiMn2Se4", "space_group": "C2/m", "property": "magnetic moments under pressure", "method": {"name": "r²SCAN, from cells of slightly less and more volume with the shape and atoms relaxed, at 0 K", "program": "dft", "known_error": "In our tests of r²SCAN on three strongly magnetic metals, the net moment's fall with pressure was within 12% of the measured one in two of them, but three times too small in YFe₂, and in 29 crystals whose d ln m/d ln V was 1 or more, another meta-GGA found no magnetic order in half, and typically differed by a factor of two in the rest."}, "notes": ["The remaining notes are on the crystal's structure and ground state.", "Without a U, r²SCAN can turn an insulating sulfide or selenide with moments into a metal, as r²SCAN did GaV₄S₈ in our tests, though most such metals had no gap in HSE06 either.", "r²SCAN can give a metal moments that are too large, or that the real one lacks, and can choose the wrong order."], "caution": "The crystal's structure or ground state is in some doubt; see the notes after the results.", "structure": {"cell": {"a": 12.894, "b": 3.668, "c": 6.366, "beta": 117.73}, "sites": [["Ni", "2a", 0, 0, 0], ["Mn", "4i", 0.2603, 0, 0.2777], ["Se", "4i", 0.1146, 0, 0.4474], ["Se", "4i", 0.3709, 0, 0.0267]], "relaxed_in": "r²SCAN", "starting_structure": "a calculated one from the Alexandria database"}, "values": {"log_moment_slope_with_log_volume": 0.57, "hydrostatic_bulk_modulus_GPa": 65.4}, "ground_state": {"method": "r²SCAN", "program": "dft", "energy_above_hull_meV_per_atom": 33, "magnetic_order": "ferrimagnetic"}, "notes_on_the_results": {"notes": ["With 2% less and more volume (steps of 0.02 in ln V), and the shape and atoms relaxed, in the same magnetic order, the pressure changes by +1.37 and −1.24 GPa, which is a bulk modulus of 65.4 GPa. Each 1% of volume changes a by 0.36%, b by 0.31% and c by 0.30%, and the angles too.", "The integral of the spin density's size, which is 1.47 μB per atom, changes by −1.19% when squeezed and by +1.11% when stretched, so d ln m/d ln V is 0.57. The net moment changes by +0.006 and −0.003 μB per formula unit.", "The remaining notes are on the crystal's structure and ground state.", "Another structure of this formula, one from Alexandria in space group Fd-3m, lies 18 meV per atom below the crystal."]}, "run_times": {"this_property": ["r²SCAN relaxation in a fixed cell, 7 runs (7 atoms, 784 k-points, spin-polarised): from 24 s (3 steps) to 2.1 min (4 steps) on 16 vCPUs, summing to 8.8 min."]}}